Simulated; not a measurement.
{"formula": "Na2S4O6·2H2O", "space_group": "C2", "property": "second-order optical susceptibility", "method": {"name": "r²SCAN perturbation theory to third order, for the electrons at low frequency with the ions held", "program": "The DFT code, with our own scripts for the figures over directions", "known_error": "In our tests on 17 crystals with gaps over 1.5 eV in r²SCAN, a main entry was typically 15% from the one measured with infrared light and at worst 3 times it, in NaNO₂, and small entries were far rougher."}, "notes": ["The response has local fields but no excitons, and keeps r²SCAN's own gap, which is about 4.4 eV on its k-mesh, though a mesh can miss the band edges.", "d is half of χ⁽²⁾, in Voigt's notation with x along a, y along b and z normal to both. Symmetry, and Kleinman's at low frequency, gives the entries that aren't listed, and all change sign in the inverted crystal.", "A powder's d is Kurtz and Perry's root mean square over orientations, which ignores phase matching. The largest d is a size, without its sign.", "Miller's ratio is the powder's d over the cube of the mean linear susceptibility.", "The groups that contain hydrogen are held in one orientation here. In a real crystal such groups often turn or are disordered, which can average their share of the effect away.", "The remaining notes are on the crystal's structure and ground state.", "The gap in r²SCAN is typically 20 to 30% too narrow, by our tests."], "values": {"powder_d_pm_per_V": 0.29, "largest_d_with_pump_and_harmonic_polarised_alike_pm_per_V": 0.48, "light_polarised_for_that_d": "at θ = 48° from z and φ = 46° from x", "d_pm_per_V": {"d14": -0.28, "d22": 0.25, "d23": -0.25, "d16": -0.09}, "refractive_indices_for_light_polarised": {"at θ = 34° from z and φ = 0° from x": 1.542, "along b": 1.553, "at θ = 56° from z and φ = 180° from x": 1.679}, "miller_ratio_pm_per_V": 0.081}, "structure": {"cell": {"a": 14.514, "b": 6.331, "c": 5.42, "beta": 105.7}, "sites": [["Na", "4c", 0.2278, 0, 0.4784], ["H", "4c", 0.086, 0.6464, 0.258], ["H", "4c", 0.0975, 0.6559, 0.5519], ["S", "4c", 0.0234, 0.085, 0.8414], ["S", "4c", 0.1343, 0.3193, 0.9168], ["O", "4c", 0.0892, 0.5271, 0.8836], ["O", "4c", 0.1245, 0.7058, 0.4171], ["O", "4c", 0.1813, 0.2672, 0.7183], ["O", "4c", 0.193, 0.2801, 0.1767]], "relaxed_in": "r²SCAN", "starting_structure": "a calculated one from the Materials Project"}, "ground_state": {"method": "r²SCAN", "program": "dft", "energy_above_hull_meV_per_atom": 40, "magnetic_order": "none"}, "run_times": {"this_property": ["r²SCAN DFPT Raman tensors and χ⁽²⁾ with their ground state (18 atoms, 3×3×3 k-mesh, 150-point k-mesh for the density and further k-points of its own for the field's response): 1.9 min on 16 vCPUs (AMD EPYC)."]}}